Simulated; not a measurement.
{"formula": "Fe4Ni15Sb", "space_group": "P4/mmm", "property": "orbital make-up of the electronic states", "method": {"name": "r²SCAN, with Löwdin's projections of the states", "program": "our DFT code", "known_error": "In our tests on 61 crystals, our DFT code and VASP agreed within 0.05 eV on a centre and 1 point on a share nine times in ten, but another choice of orbitals often changes a share by 10 to 60% of itself, and typically moves a centre by 0.1 eV, or by 0.3 for an early metal's d and 0.7 for a metal's p."}, "notes": ["Our DFT code projects the states on free atoms' orbitals, made orthogonal by Löwdin's method, and our own script averages over energy, so counts and shares are approximate.", "A shell's centre is the mean energy of the middle 80% of its filled states, over all its element's atoms, and its marks are the means around their 10% and 90% points. Its count includes its share of the bonds, so a formally empty shell has one too.", "Energies are from the Fermi level, and states are counted down to −12 eV, or −17 for Sb 5s and Sb 5p. A shell may have gaps between its marks, so its centre is a mean and needn't be a level. Weight in a distant band can pull a mark far out, and the centre too.", "Densities of states are of both spins, and are converged to about 5%, except beside narrow peaks and in dips. Those at the Fermi level are averaged over about 0.1 eV, so beside a steep edge they take in its tail.", "The rest of the states lies in shells that aren't named, such as most elements' outer s, or in no orbital, as between the atoms. Most metals' empty p shells aren't projected on, so their neighbours' counts and shares take in part of that weight.", "These states are calculated without spin–orbit coupling, which would split Sb 5p.", "The remaining notes are on the crystal's structure and ground state.", "r²SCAN puts the magnetic metals Cr, Fe and Co too low in energy beside many of their compounds, so one that has been made can seem unstable, most of all where that element is among its competing phases.", "r²SCAN can give a metal moments that are too large, or that the real one lacks, and can choose the wrong order."], "caution": "The crystal's structure or ground state is in some doubt; see the notes after the results.", "structure": {"cell": {"a": 3.561, "c": 17.695}, "sites": [["Fe", "2g", 0, 0, 0.207], ["Fe", "2g", 0, 0, 0.4022], ["Ni", "1c", 0.5, 0.5, 0], ["Ni", "2e", 0, 0.5, 0.5], ["Ni", "2h", 0.5, 0.5, 0.2061], ["Ni", "2h", 0.5, 0.5, 0.4022], ["Ni", "4i", 0, 0.5, 0.1098], ["Ni", "4i", 0, 0.5, 0.3044], ["Sb", "1a", 0, 0, 0]], "relaxed_in": "r²SCAN", "starting_structure": "a calculated one from the Alexandria database"}, "values": {"filled_shells": {"Fe 3d": {"electrons_per_atom": 6.6, "centre_eV": -3.85, "lower_mark_eV": -5.5, "upper_mark_eV": -1.5}, "Ni 3d": {"electrons_per_atom": 8.8, "centre_eV": -2.41, "lower_mark_eV": -4.3, "upper_mark_eV": -1.0}, "Sb 5s": {"electrons_per_atom": 1.6, "centre_eV": -11.08, "lower_mark_eV": -13.0, "upper_mark_eV": -4.3}, "Sb 5p": {"electrons_per_atom": 3.6, "centre_eV": -5.5, "lower_mark_eV": -7.9, "upper_mark_eV": -2.0}}, "states_at_the_fermi_level_per_eV_per_atom": 0.58, "mean_states_per_eV_per_atom_in_ranges_from_the_fermi_level": {"−1.5 to 0 eV": 1.23, "−0.3 to 0 eV": 0.46, "0 to 0.3 eV": 0.68, "0 to 1.5 eV": 0.88}, "shares_at_the_fermi_level_percent": {"Ni 3d": 77, "Fe 3d": 9, "Sb 5p": 2, "the rest": 12}, "states_at_the_fermi_level_per_eV_per_atom_of_its_element": {"Fe 3d": 0.26, "Ni 3d": 0.6, "Sb 5s": 0.018, "Sb 5p": 0.25}}, "ground_state": {"method": "r²SCAN", "program": "our DFT code", "energy_above_hull_meV_per_atom": 19, "magnetic_order": "antiferromagnetic", "kind_of_order_is_decided_in_this_method": false}, "notes_on_the_results": {"notes": ["Within 1.5 eV of the Fermi level the density of states, per eV and atom and averaged over about 0.1 eV, is highest (3.32) at the lower end of that range. Within 1.5 eV of the Fermi level it is lowest (0.40) at the upper end of that range.", "The remaining notes are on the crystal's structure and ground state.", "The magnetic order is undecided, since the lowest states are too close to rank with confidence."]}, "run_times": {"this_property": ["Our DFT code, r²SCAN single point with density of states (40 atoms, 300 k-points, 972-point k-mesh for the density of states, spin-polarised): 23 min on 16 vCPUs (Intel Xeon)."]}}